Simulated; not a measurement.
{"formula": "LiZnVF6", "space_group": "P321", "property": "relaxed structure and formation energy", "method": {"name": "r²SCAN+U (U = 1 eV on V)", "program": "dft", "known_error": "On oxides and halides with a U in our tests, it missed measured formation enthalpies by 0.03 eV per atom and volumes by 1% on average. Its competing phases and elements may have used any of our builds. Put on one zero, their energies agreed within 0.13 meV per atom in nine of ten, but about one magnetic run in fifty ended in another state."}, "notes": ["A learned potential took the relaxation's first steps, and DFT finished it. No distortion of lower symmetry was looked for, except any that an order of spins or orbitals brings, so the crystal may be unstable against one.", "The hull is built from a list of measured and predicted phases of these elements, in the same method. Most of those were relaxed by a learned potential and then loosely by DFT, which in a few left the potential's cell as it was.", "The energies of the metals with a U, and of O₂, F₂ and Cl₂, each have a shift that is fitted to measured formation enthalpies.", "In our tests on fluorides of Cr and Co, the method favoured the metal's higher valence by about 0.2 eV per metal atom, which bears on the energy above the hull.", "A label such as Li1 counts that element's sites, in the structure's order.", "The formation energy is relative to bcc Li, hcp Zn, V's fitted energy and F₂'s fitted energy.", "Our list of phases has no other structure of this formula, so none was compared.", "In our tests on five chlorides and bromides, the gap in r²SCAN with a U was up to 1.5 eV too narrow. We have tested no fluoride, whose gap may be several eV too narrow.", "r²SCAN+U can choose the wrong magnetic order, or give one to a crystal that really has none."], "caution": "Some of these results are doubtful; see the notes after them.", "structure": {"cell": {"a": 8.582, "c": 4.514}, "sites": [["Li", "1a", 0, 0, 0], ["Li", "2d", "1/3", "2/3", 0.4905], ["Zn", "3e", 0.3528, 0, 0], ["V", "3f", 0.6838, 0, 0.5], ["F", "6g", 0.1083, 0.5722, 0.7332], ["F", "6g", 0.1118, 0.2234, 0.7602], ["F", "6g", 0.2147, 0.4396, 0.2652]], "relaxed_in": "r²SCAN+U (U = 1 eV on V)", "before_relaxation": {"source": "a guess, made by putting other elements into another crystal's structure, and relaxing or resizing it with learned potentials", "space_group": "P321", "cell": {"a": 8.556, "c": 4.534}, "sites": [["Li", "1a", 0, 0, 0], ["Li", "2d", "1/3", "2/3", 0.4849], ["Zn", "3e", 0.3542, 0, 0], ["V", "3f", 0.6849, 0, 0.5], ["F", "6g", 0.1095, 0.575, 0.7352], ["F", "6g", 0.111, 0.2224, 0.7603], ["F", "6g", 0.214, 0.4402, 0.2692]]}}, "values": {"formation_energy_eV_per_atom": -3.009, "energy_above_hull_meV_per_atom": 0, "band_gap_eV": 1.86, "gap_is_direct": true, "least_direct_gap_eV": 1.86, "density_g_per_cm3": 4.1, "volume_Å3_per_atom": 10.66, "magnetic_order": "ferromagnetic", "kind_of_order_is_decided_in_this_method": false, "net_moment_μB_per_formula_unit": 2.0, "dimensions_of_bonding": 3, "is_polar": false, "nearest_neighbours_Å": {"V–F": 1.92, "Li–F": 1.97, "Zn–F": 2.0}, "neighbours": {"Li1 and Li2": "6 F at 1.97 to 2.01 Å [LiF₆ octahedron, angles 83 to 96°]", "Zn": "6 F (2 at 2.00, 2 at 2.03 and 2 at 2.10 Å) [ZnF₆ octahedron, angles 81 to 96°]", "V": "6 F (2 at 1.92, 2 at 1.94 and 2 at 1.98 Å) [VF₆ octahedron, angles 85 to 97°]", "F1, F2 and F3": "1 V at 1.92 to 1.98 Å, 1 Li at 1.97 to 2.01 Å and 1 Zn at 2.00 to 2.10 Å"}, "shortest_distances_of_other_pairs_Å": {"Li–V": 2.94, "Li–Zn": 3.03, "Zn–V": 3.63}, "lowest_mixture_of_other_formulas": [{"formula": "LiVF4", "space_group": "P2_1/c", "share_of_atoms": 0.667, "formation_energy_eV_per_atom": -3.208, "structure_is_from": "the Materials Project"}, {"formula": "ZnF2", "space_group": "P4_2/mnm", "share_of_atoms": 0.333, "formation_energy_eV_per_atom": -2.605, "structure_is_from": "the Materials Project"}], "energy_above_that_mixture_meV_per_atom": -2}, "notes_on_the_results": {"notes": ["Another state ties with parallel spins, which are shown by convention.", "The lowest orders that were compared lie within 1 meV per magnetic atom of each other, so in this method the crystal would order only below about 10 K, if at all, unless other pairs of spins couple more strongly.", "Through its 6 F, Li1 shares edges with 3 Zn, and corners with 6 V. Through its 6 F, Li2 shares edges with 3 V, and corners with 6 Zn. Through its 6 F, Zn shares an edge with 1 Li, and corners with 4 Li and 6 V. Through its 6 F, V shares edges with 2 Li, and corners with 2 Li and 6 Zn.", "The relaxed crystal is itself among the listed phases, one built by analogy with a form of LiMnVF₆.", "The magnetic order is undecided, since the lowest states are too close to rank with confidence.", "Occupations of the d shells' natural orbitals, out of 1 for each spin, with U = 1 eV on V: V, majority 0.99 × 2, 0.21, 0.18, 0.12 and minority 0.18, 0.17, 0.09, 0.07 × 2.", "The electrons with a U may settle in several states, and this is the lowest that a search found in this cell.", "The band gap is direct, at a point near k = (0, 0.15, 0.07). Both edges of the gap belong to the majority spin. The valence bands are as high at a point near k = (0, 0.3, 0.15), to within 0.01 eV. The conduction bands are as low at M, to within 0.01 eV. Here k is in the reciprocal axes of the conventional cell."]}, "run_times": {"relaxation_and_ground_state": ["The learned potential PET-OMat, first guess at the structure, which DFT may not use (27 atoms): 7 s on 4 vCPUs (AMD EPYC).", "r²SCAN+U single point, 8 runs (27 atoms): from 19 s (36 k-points, light settings) to 66 s (36 k-points, spin-polarised) on 4 vCPUs (Intel Xeon), summing to 6.0 min.", "r²SCAN+U single point, 12 runs (spin-polarised): from 26 s (27 atoms, 36 k-points, light settings) to 5.3 min (54 atoms, 144 k-points) on 16 vCPUs, summing to 15 min.", "r²SCAN+U search for the lowest filling of the orbitals, 2 runs (27 atoms, 16 k-points, spin-polarised, light settings): 47 s to 9.9 min each on 4 vCPUs (Intel Xeon).", "r²SCAN+U relaxation (27 atoms, 36 k-points, spin-polarised, 9 steps): 54 s on 16 vCPUs (Intel Xeon).", "r²SCAN+U single point with band energies, 2 runs (27 atoms, 288 k-points, spin-polarised): 41 s (bands at 55 k-points) and 59 s (bands at 31 k-points) on 16 vCPUs (Intel Xeon).", "Together these used 5.7 vCPU-hours."]}}